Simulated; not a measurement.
{"material": "amorphous Sr₀.₇Ti₀.₃O₁.₃ on Si", "family": "amorphous insulators on silicon, germanium and other cubic channels", "design": {"channel": "Si", "host": "Sr", "guest": "Ti", "share": 0.3, "nitrogen": 0}, "what": "one periodic stack of amorphous Sr₀.₇Ti₀.₃O₁.₃ and Si(001), with two interfaces", "formula": "Sr35Ti15O81Si88", "method": "A stack is periodic, with two abrupt interfaces on Si(001), and has no native oxide, interlayer, hydrogen or fixed charge. The insulator has just enough extra anions to take the electrons of the faces' cut bonds. The insulator was melted and quenched between the faces by the learned potential PET-MAD, with every mass set to 25 u, under restraints that keep the channel whole, its back bonds free of anions, the anions apart and the film unpolarised. Then r²SCAN relaxed it for up to about eight steps at one k-point, with the channel's inner planes held, and lined up the two sides by the potentials at their atoms. The insulator's edges are medians over 6 cells of the glass alone, which PET-MAD quenched and r²SCAN relaxed. They are from PBE0 with 1/ε∞ of exact exchange, in one snapshot of PET-MAD's zero-point and 300 K vibrations. The channel's edges are HSE06's at r²SCAN's lattice, with the valence edge raised as spin–orbit coupling raises r²SCAN's. The code is our DFT code, but for the channel's lattice and spin–orbit shift and the glass's ε∞, which are VASP's.", "check_against_measurements": {"summary": "This method failed its check, against internal photoemission from one group on 12 channels and photoemission from seven groups on silicon. Between channels, a change in the insulator's conduction edge over the channel's valence edge was 0.68 eV off (root mean square), where 0.5 was allowed and predicting no change gives 0.70. A change of insulator was 0.69 eV off for electrons, against 0.64, and 0.87 for holes, against 0.92. Without silica, both were about twice as far off as predicting no change. Against internal photoemission, the conduction edges of insulators other than silica lay 0.5 eV too low on silicon, on average, and 0.5 eV too high on germanium. Barriers for holes were 0.7 eV too high on average, and Al₂O₃'s and HfO₂'s on silicon 0.9 to 2.3 eV too high. Nine of the alloy channels weren't compared, SiGe among them. The channel's gap, which the barrier for electrons subtracts, is unchecked, as are the density, the permittivity and the bonds.", "properties": {}}, "caveats": ["The potential feels no long-range field, and it sets where the ions near the interface end up, and so the interface's dipole. Melting eight pairs again in r²SCAN moved their mean barriers by up to 0.7 eV, and the standard errors leave that out.", "A stack has a gap if r²SCAN gives it over 0.3 eV at its one k-point. The others are averaged in, and the mean is unsound if they are the majority.", "By our own rule, a cell is partly crystallised if its cations' strongest Bragg peak is over half a perfect crystal's. Glassy ones have 0.15 to 0.4 of it, and some lie between.", "The hybrid's gaps of these glasses can miss those of real films by about 2 eV either way. Silica's is 9.9 eV against a measured 8.9 (Afanas'ev and Stesmans, 2000)."], "this_stack": {"electron_barrier_ev": 0.959, "hole_barrier_ev": 3.377, "r2scan_gap_at_one_k_point_ev": 0.647}, "mean_of_all_stacks": {"electron_barrier_ev": 1.476, "hole_barrier_ev": 2.86, "percent_with_a_gap": 90.0}, "partly_crystallised": false, "strongest_bragg_peak_of_the_cations": 0.226, "mean_atom_of_the_channel_faces": {"bonds_to_insulator_anions": 2.062, "bonds_to_insulator_cations": 0.0, "bonds_along_the_face": 0.0, "share_with_under_four_bonds": 0.0}, "largest_force_left_ev_angstrom": 0.079, "quench_ps": 13.8, "structure_from_learned_potential": {"lattice_angstrom": [[10.88, 0.0, 0.0], [0.0, 10.88, 0.0], [0.0, 0.0, 34.397]], "sites_fractional": [["Si", 0.0072, 0.0293, 0.4005], ["Si", 0.203, 0.2407, 0.4222], ["Si", 0.9729, 0.4734, 0.3926], ["Si", 0.273, 0.774, 0.3951], ["Si", 0.4774, 0.9917, 0.3939], ["Si", 0.757, 0.2715, 0.396], ["Si", 0.5175, 0.4935, 0.398], ["Si", 0.7097, 0.7127, 0.3982], ["Si", 0.1313, 0.3597, 0.3616], ["Si", 0.3636, 0.1342, 0.3573], ["Si", 0.1204, 0.8817, 0.3584], ["Si", 0.3756, 0.6171, 0.3597], ["Si", 0.6237, 0.3726, 0.3533], ["Si", 0.8717, 0.1289, 0.3578], ["Si", 0.6193, 0.8691, 0.3582], ["Si", 0.8637, 0.6207, 0.3559], ["Si", 0.0016, 0.2492, 0.3177], ["Si", 0.2496, 0.0025, 0.3172], ["Si", 0.9975, 0.7503, 0.3182], ["Si", 0.2471, 0.4945, 0.3194], ["Si", 0.4951, 0.245, 0.3164], ["Si", 0.7486, 0.9968, 0.3185], ["Si", 0.4964, 0.7454, 0.3173], ["Si", 0.7469, 0.4983, 0.3146], ["Si", 0.125, 0.125, 0.2768], ["Si", 0.375, 0.375, 0.2768], ["Si", 0.125, 0.625, 0.2768], ["Si", 0.375, 0.875, 0.2768], ["Si", 0.625, 0.125, 0.2768], ["Si", 0.875, 0.375, 0.2768], ["Si", 0.625, 0.625, 0.2768], ["Si", 0.875, 0.875, 0.2768], ["Si", 0.0, 0.0, 0.2372], ["Si", 0.25, 0.25, 0.2372], ["Si", 0.0, 0.5, 0.2372], ["Si", 0.25, 0.75, 0.2372], ["Si", 0.5, 0.0, 0.2372], ["Si", 0.75, 0.25, 0.2372], ["Si", 0.5, 0.5, 0.2372], ["Si", 0.75, 0.75, 0.2372], ["Si", 0.125, 0.375, 0.1977], ["Si", 0.375, 0.125, 0.1977], ["Si", 0.125, 0.875, 0.1977], ["Si", 0.375, 0.625, 0.1977], ["Si", 0.625, 0.375, 0.1977], ["Si", 0.875, 0.125, 0.1977], ["Si", 0.625, 0.875, 0.1977], ["Si", 0.875, 0.625, 0.1977], ["Si", 0.0, 0.25, 0.1581], ["Si", 0.25, 0.0, 0.1581], ["Si", 0.0, 0.75, 0.1581], ["Si", 0.25, 0.5, 0.1581], ["Si", 0.5, 0.25, 0.1581], ["Si", 0.75, 0.0, 0.1581], ["Si", 0.5, 0.75, 0.1581], ["Si", 0.75, 0.5, 0.1581], ["Si", 0.125, 0.125, 0.1186], ["Si", 0.375, 0.375, 0.1186], ["Si", 0.125, 0.625, 0.1186], ["Si", 0.375, 0.875, 0.1186], ["Si", 0.625, 0.125, 0.1186], ["Si", 0.875, 0.375, 0.1186], ["Si", 0.625, 0.625, 0.1186], ["Si", 0.875, 0.875, 0.1186], ["Si", 1.0, 0.0022, 0.0781], ["Si", 0.2536, 0.2481, 0.0781], ["Si", 0.0036, 0.4966, 0.0796], ["Si", 0.2505, 0.7504, 0.0793], ["Si", 0.5026, 0.0007, 0.0794], ["Si", 0.7515, 0.2513, 0.0786], ["Si", 0.502, 0.4993, 0.078], ["Si", 0.7483, 0.7531, 0.0789], ["Si", 0.1331, 0.3754, 0.0384], ["Si", 0.3856, 0.1282, 0.0388], ["Si", 0.1338, 0.8842, 0.0394], ["Si", 0.3786, 0.6281, 0.0394], ["Si", 0.6316, 0.379, 0.0377], ["Si", 0.8772, 0.1288, 0.0377], ["Si", 0.6298, 0.8834, 0.0384], ["Si", 0.8765, 0.6258, 0.0423], ["Si", 0.9897, 0.2696, 0.9987], ["Si", 0.2863, 0.9827, 0.9992], ["Si", 0.018, 0.7382, 0.0056], ["Si", 0.2346, 0.5267, 0.9989], ["Si", 0.5245, 0.2397, 0.9984], ["Si", 0.7312, 0.031, 0.9968], ["Si", 0.4877, 0.7705, 0.0017], ["Si", 0.7789, 0.4864, 0.9989], ["O", 0.5738, 0.912, 0.8756], ["O", 0.7771, 0.8928, 0.7401], ["Sr", 0.2261, 0.579, 0.8766], ["Sr", 0.8949, 0.4869, 0.6838], ["O", 0.0128, 0.2332, 0.5271], ["O", 0.0201, 0.7364, 0.5808], ["Sr", 0.3178, 0.9173, 0.4763], ["O", 0.0191, 0.9854, 0.7153], ["O", 0.5498, 0.7067, 0.9651], ["O", 0.6262, 0.1343, 0.9842], ["O", 0.1896, 0.1309, 0.8804], ["O", 0.0254, 0.6034, 0.5077], ["Sr", 0.9705, 0.1173, 0.6594], ["Sr", 0.6912, 0.0892, 0.8928], ["O", 0.3892, 0.739, 0.5785], ["O", 0.1117, 0.8417, 0.89], ["O", 0.2466, 0.454, 0.5381], ["O", 0.6598, 0.657, 0.5696], ["Ti", 0.5043, 0.2286, 0.4509], ["O", 0.4578, 0.1682, 0.8344], ["Sr", 0.267, 0.2588, 0.9309], ["Ti", 0.2148, 0.2753, 0.6247], ["O", 0.5043, 0.7936, 0.4999], ["O", 0.7282, 0.2071, 0.7731], ["Sr", 0.818, 0.5324, 0.8645], ["O", 0.9036, 0.0103, 0.8756], ["Sr", 0.061, 0.4435, 0.7926], ["O", 0.6151, 0.601, 0.4148], ["O", 0.5328, 0.7063, 0.7242], ["O", 0.7917, 0.4708, 0.5311], ["Ti", 0.1892, 0.8086, 0.7942], ["O", 0.7609, 0.2882, 0.8562], ["Sr", 0.7324, 0.9663, 0.4728], ["Sr", 0.7471, 0.7667, 0.9352], ["Ti", 0.7263, 0.3351, 0.8066], ["O", 0.5973, 0.1745, 0.6479], ["O", 0.0917, 0.4715, 0.7236], ["O", 0.1183, 0.1148, 0.4191], ["O", 0.6847, 0.2337, 0.4361], ["Sr", 0.7321, 0.6745, 0.7607], ["O", 0.3876, 0.4059, 0.8755], ["O", 0.9414, 0.7074, 0.7035], ["Sr", 0.7904, 0.8443, 0.591], ["O", 0.8794, 0.7414, 0.8718], ["O", 0.3029, 0.9151, 0.8141], ["O", 0.9598, 0.7716, 0.9639], ["O", 0.0165, 0.5404, 0.4319], ["Sr", 0.1633, 0.659, 0.6936], ["Ti", 0.5367, 0.5718, 0.6952], ["O", 0.5672, 0.4057, 0.8048], ["O", 0.8912, 0.384, 0.9913], ["O", 0.231, 0.7963, 0.7439], ["O", 0.8521, 0.8113, 0.5156], ["O", 0.4699, 0.3035, 0.9604], ["O", 0.8008, 0.182, 0.5924], ["O", 0.9296, 0.9727, 0.4359], ["O", 0.8544, 0.5028, 0.6134], ["O", 0.2539, 0.4907, 0.9533], ["Sr", 0.9105, 0.0644, 0.7767], ["O", 0.2014, 0.1764, 0.6681], ["O", 0.81, 0.2799, 0.6727], ["O", 0.2417, 0.0364, 0.9581], ["O", 0.2877, 0.8244, 0.6515], ["Sr", 0.6882, 0.651, 0.4965], ["O", 0.3031, 0.3554, 0.796], ["O", 0.0206, 0.0343, 0.5898], ["O", 0.3952, 0.7161, 0.8788], ["Ti", 0.5465, 0.7507, 0.8611], ["Sr", 0.4035, 0.4827, 0.587], ["Sr", 0.9919, 0.7592, 0.4417], ["Ti", 0.7148, 0.27, 0.6295], ["O", 0.1316, 0.8529, 0.5133], ["O", 0.7624, 0.7648, 0.4389], ["Sr", 0.0238, 0.9922, 0.9417], ["Ti", 0.4288, 0.7645, 0.6289], ["Ti", 0.431, 0.3311, 0.8301], ["O", 0.5652, 0.7397, 0.8079], ["O", 0.2031, 0.6489, 0.81], ["O", 0.4735, 0.6088, 0.6459], ["O", 0.1218, 0.6296, 0.9955], ["O", 0.3293, 0.1934, 0.4457], ["O", 0.2425, 0.4285, 0.6409], ["O", 0.8233, 0.4711, 0.7962], ["O", 0.0504, 0.2819, 0.6067], ["O", 0.4357, 0.4628, 0.7196], ["O", 0.0317, 0.2245, 0.8031], ["Sr", 0.2699, 0.9822, 0.7028], ["O", 0.0335, 0.8796, 0.8068], ["Sr", 0.2489, 0.2479, 0.5178], ["Ti", 0.0052, 0.7555, 0.5288], ["O", 0.8323, 0.9294, 0.6597], ["Sr", 0.9992, 0.5289, 0.9427], ["Sr", 0.9322, 0.3841, 0.4806], ["O", 0.5048, 0.225, 0.5008], ["Sr", 0.9919, 0.2346, 0.8722], ["O", 0.6858, 0.5082, 0.7067], ["Sr", 0.5145, 0.98, 0.7928], ["Sr", 0.2272, 0.1334, 0.8145], ["Sr", 0.1961, 0.8918, 0.5816], ["Sr", 0.5307, 0.141, 0.5704], ["O", 0.1471, 0.3292, 0.4561], ["O", 0.5263, 0.0459, 0.4363], ["O", 0.2227, 0.7381, 0.438], ["O", 0.4761, 0.4041, 0.4342], ["Sr", 0.0508, 0.5004, 0.5725], ["O", 0.3847, 0.9748, 0.545], ["O", 0.3761, 0.8827, 0.4068], ["Ti", 0.5013, 0.854, 0.5477], ["O", 0.3832, 0.8719, 0.9878], ["Ti", 0.9798, 0.8653, 0.8599], ["Ti", 0.9642, 0.1776, 0.5729], ["Ti", 0.732, 0.5081, 0.5784], ["Sr", 0.2548, 0.34, 0.7164], ["Sr", 0.4106, 0.5968, 0.78], ["O", 0.0296, 0.4609, 0.8787], ["O", 0.0352, 0.229, 0.9558], ["Sr", 0.2189, 0.5392, 0.4728], ["O", 0.6217, 0.3849, 0.5985], ["O", 0.867, 0.3706, 0.4101], ["Sr", 0.5067, 0.5166, 0.93], ["O", 0.3299, 0.2392, 0.5887], ["O", 0.6383, 0.6374, 0.8862], ["O", 0.5488, 0.8745, 0.626], ["O", 0.7843, 0.9875, 0.9551], ["O", 0.638, 0.9508, 0.5494], ["Sr", 0.6175, 0.9677, 0.6852], ["Ti", 0.8998, 0.8691, 0.7042], ["Sr", 0.5941, 0.2741, 0.7198], ["O", 0.7621, 0.5381, 0.955], ["O", 0.4644, 0.0683, 0.7296], ["Sr", 0.3159, 0.9346, 0.8912]]}, "structure_after_r2scan": {"lattice_angstrom": [[10.88, 0.0, 0.0], [0.0, 10.88, 0.0], [0.0, 0.0, 34.397]], "sites_fractional": [["Si", 0.01, 0.0339, 0.3979], ["Si", 0.194, 0.2537, 0.419], ["Si", 0.9653, 0.4826, 0.3937], ["Si", 0.2704, 0.7735, 0.3928], ["Si", 0.4697, 0.995, 0.3916], ["Si", 0.7562, 0.2734, 0.3952], ["Si", 0.5214, 0.4988, 0.3969], ["Si", 0.7108, 0.7221, 0.3959], ["Si", 0.1243, 0.371, 0.3624], ["Si", 0.3581, 0.1406, 0.3561], ["Si", 0.1202, 0.8836, 0.3571], ["Si", 0.3763, 0.6187, 0.3588], ["Si", 0.6225, 0.3736, 0.3526], ["Si", 0.8716, 0.1323, 0.3566], ["Si", 0.6165, 0.8753, 0.3574], ["Si", 0.8619, 0.6264, 0.355], ["Si", 0.0028, 0.2527, 0.3175], ["Si", 0.2518, 0.003, 0.3162], ["Si", 0.9981, 0.7513, 0.3175], ["Si", 0.2473, 0.4954, 0.3191], ["Si", 0.4952, 0.2436, 0.3157], ["Si", 0.7493, 0.9983, 0.3178], ["Si", 0.4973, 0.7465, 0.3167], ["Si", 0.7475, 0.4989, 0.3144], ["Si", 0.125, 0.125, 0.2768], ["Si", 0.375, 0.375, 0.2768], ["Si", 0.125, 0.625, 0.2768], ["Si", 0.375, 0.875, 0.2768], ["Si", 0.625, 0.125, 0.2768], ["Si", 0.875, 0.375, 0.2768], ["Si", 0.625, 0.625, 0.2768], ["Si", 0.875, 0.875, 0.2768], ["Si", 0.0, 0.0, 0.2372], ["Si", 0.25, 0.25, 0.2372], ["Si", 0.0, 0.5, 0.2372], ["Si", 0.25, 0.75, 0.2372], ["Si", 0.5, 0.0, 0.2372], ["Si", 0.75, 0.25, 0.2372], ["Si", 0.5, 0.5, 0.2372], ["Si", 0.75, 0.75, 0.2372], ["Si", 0.125, 0.375, 0.1977], ["Si", 0.375, 0.125, 0.1977], ["Si", 0.125, 0.875, 0.1977], ["Si", 0.375, 0.625, 0.1977], ["Si", 0.625, 0.375, 0.1977], ["Si", 0.875, 0.125, 0.1977], ["Si", 0.625, 0.875, 0.1977], ["Si", 0.875, 0.625, 0.1977], ["Si", 0.0, 0.25, 0.1581], ["Si", 0.25, 0.0, 0.1581], ["Si", 0.0, 0.75, 0.1581], ["Si", 0.25, 0.5, 0.1581], ["Si", 0.5, 0.25, 0.1581], ["Si", 0.75, 0.0, 0.1581], ["Si", 0.5, 0.75, 0.1581], ["Si", 0.75, 0.5, 0.1581], ["Si", 0.125, 0.125, 0.1186], ["Si", 0.375, 0.375, 0.1186], ["Si", 0.125, 0.625, 0.1186], ["Si", 0.375, 0.875, 0.1186], ["Si", 0.625, 0.125, 0.1186], ["Si", 0.875, 0.375, 0.1186], ["Si", 0.625, 0.625, 0.1186], ["Si", 0.875, 0.875, 0.1186], ["Si", 0.0001, 0.0006, 0.0783], ["Si", 0.2523, 0.2488, 0.0775], ["Si", 0.0014, 0.498, 0.0794], ["Si", 0.2485, 0.7509, 0.0793], ["Si", 0.501, 0.0019, 0.079], ["Si", 0.7498, 0.2521, 0.0781], ["Si", 0.4999, 0.4999, 0.0781], ["Si", 0.7484, 0.7526, 0.0783], ["Si", 0.1285, 0.3763, 0.0379], ["Si", 0.3815, 0.127, 0.0376], ["Si", 0.1305, 0.8816, 0.0387], ["Si", 0.3752, 0.6277, 0.0396], ["Si", 0.6245, 0.3779, 0.0371], ["Si", 0.8744, 0.1237, 0.038], ["Si", 0.6261, 0.881, 0.0381], ["Si", 0.8745, 0.6241, 0.0408], ["Si", 0.9831, 0.2665, 0.9995], ["Si", 0.2818, 0.9803, 0.9983], ["Si", 0.0165, 0.7364, 0.0037], ["Si", 0.2321, 0.5278, 0.9988], ["Si", 0.5216, 0.2361, 0.9967], ["Si", 0.7274, 0.0276, 0.9969], ["Si", 0.482, 0.7697, 0.0012], ["Si", 0.7719, 0.4831, 0.9986], ["O", 0.5572, 0.9235, 0.873], ["O", 0.7448, 0.9066, 0.7397], ["Sr", 0.21, 0.5901, 0.8773], ["Sr", 0.8697, 0.4916, 0.6814], ["O", 0.9955, 0.2169, 0.5239], ["O", 0.0327, 0.7393, 0.5822], ["Sr", 0.3318, 0.888, 0.4768], ["O", 0.9906, 0.9885, 0.7144], ["O", 0.543, 0.7033, 0.9646], ["O", 0.6251, 0.132, 0.9827], ["O", 0.1786, 0.1382, 0.879], ["O", 0.0381, 0.5836, 0.5133], ["Sr", 0.9488, 0.1173, 0.6578], ["Sr", 0.6804, 0.0921, 0.8967], ["O", 0.3713, 0.7207, 0.5805], ["O", 0.0984, 0.8481, 0.8874], ["O", 0.2548, 0.4355, 0.5386], ["O", 0.6445, 0.6666, 0.5679], ["Ti", 0.499, 0.2308, 0.4495], ["O", 0.4384, 0.1764, 0.8306], ["Sr", 0.2598, 0.2569, 0.9317], ["Ti", 0.2023, 0.2451, 0.6192], ["O", 0.4935, 0.7512, 0.5022], ["O", 0.7162, 0.2186, 0.773], ["Sr", 0.8077, 0.5386, 0.8671], ["O", 0.8905, 0.0203, 0.8746], ["Sr", 0.0491, 0.4497, 0.7899], ["O", 0.6193, 0.6081, 0.4125], ["O", 0.5112, 0.7066, 0.726], ["O", 0.78, 0.4783, 0.5306], ["Ti", 0.1706, 0.8169, 0.7946], ["O", 0.7467, 0.2957, 0.8566], ["Sr", 0.733, 0.9857, 0.4651], ["Sr", 0.7419, 0.7612, 0.9376], ["Ti", 0.7119, 0.3445, 0.8075], ["O", 0.5704, 0.1711, 0.6406], ["O", 0.0737, 0.4832, 0.7171], ["O", 0.1193, 0.1219, 0.4158], ["O", 0.6847, 0.2265, 0.4348], ["Sr", 0.7145, 0.6789, 0.7617], ["O", 0.3743, 0.4153, 0.8741], ["O", 0.9035, 0.7147, 0.7057], ["Sr", 0.8053, 0.8502, 0.5872], ["O", 0.8602, 0.7522, 0.8687], ["O", 0.2876, 0.9232, 0.812], ["O", 0.9559, 0.7748, 0.9627], ["O", 0.0042, 0.5498, 0.4338], ["Sr", 0.1236, 0.6855, 0.6938], ["Ti", 0.519, 0.5734, 0.6968], ["O", 0.5523, 0.4129, 0.8034], ["O", 0.8757, 0.3722, 0.9915], ["O", 0.2027, 0.8089, 0.7436], ["O", 0.8666, 0.7954, 0.5144], ["O", 0.4702, 0.2941, 0.9568], ["O", 0.7822, 0.1812, 0.5884], ["O", 0.9321, 0.9813, 0.4341], ["O", 0.8592, 0.5338, 0.6107], ["O", 0.257, 0.4861, 0.9536], ["Sr", 0.8915, 0.0725, 0.7774], ["O", 0.1786, 0.1666, 0.6658], ["O", 0.787, 0.28, 0.6688], ["O", 0.2339, 0.0347, 0.9572], ["O", 0.27, 0.8277, 0.6521], ["Sr", 0.6923, 0.6537, 0.4926], ["O", 0.2868, 0.3688, 0.7954], ["O", 0.9944, 0.0264, 0.588], ["O", 0.3802, 0.7262, 0.8759], ["Ti", 0.5345, 0.7585, 0.8612], ["Sr", 0.4107, 0.4902, 0.5847], ["Sr", 0.9943, 0.7713, 0.443], ["Ti", 0.693, 0.2663, 0.6258], ["O", 0.1378, 0.8388, 0.5111], ["O", 0.7619, 0.7779, 0.4366], ["Sr", 0.0145, 0.9924, 0.9424], ["Ti", 0.4088, 0.7627, 0.6295], ["Ti", 0.4147, 0.3398, 0.8288], ["O", 0.551, 0.7458, 0.808], ["O", 0.1854, 0.6561, 0.8093], ["O", 0.4623, 0.6103, 0.647], ["O", 0.1227, 0.6325, 0.991], ["O", 0.3272, 0.2178, 0.4407], ["O", 0.2552, 0.3958, 0.6316], ["O", 0.8105, 0.4787, 0.7975], ["O", 0.0369, 0.2762, 0.604], ["O", 0.4194, 0.4613, 0.7199], ["O", 0.0185, 0.2322, 0.801], ["Sr", 0.2552, 0.9873, 0.7035], ["O", 0.0157, 0.8891, 0.8058], ["Sr", 0.2404, 0.2371, 0.5133], ["Ti", 0.0169, 0.741, 0.5299], ["O", 0.8074, 0.9334, 0.6583], ["Sr", 0.9991, 0.501, 0.946], ["Sr", 0.929, 0.3904, 0.4819], ["O", 0.494, 0.2149, 0.4996], ["Sr", 0.9811, 0.2391, 0.8712], ["O", 0.6684, 0.5108, 0.7082], ["Sr", 0.5029, 0.9832, 0.7927], ["Sr", 0.2147, 0.1414, 0.813], ["Sr", 0.1966, 0.9092, 0.5796], ["Sr", 0.5154, 0.1043, 0.5674], ["O", 0.1359, 0.3327, 0.4555], ["O", 0.5165, 0.0479, 0.4347], ["O", 0.2231, 0.7303, 0.4356], ["O", 0.4865, 0.4114, 0.4343], ["Sr", 0.0722, 0.5003, 0.5783], ["O", 0.3911, 0.9401, 0.5432], ["O", 0.3716, 0.8835, 0.405], ["Ti", 0.509, 0.8187, 0.549], ["O", 0.38, 0.8717, 0.9855], ["Ti", 0.9633, 0.8742, 0.8589], ["Ti", 0.9474, 0.1734, 0.5704], ["Ti", 0.7311, 0.5234, 0.5778], ["Sr", 0.2365, 0.3515, 0.7068], ["Sr", 0.3939, 0.6002, 0.7817], ["O", 0.0182, 0.4645, 0.8792], ["O", 0.0293, 0.2361, 0.9552], ["Sr", 0.2206, 0.5361, 0.4738], ["O", 0.624, 0.402, 0.5999], ["O", 0.8617, 0.3762, 0.4102], ["Sr", 0.4965, 0.5132, 0.9303], ["O", 0.2887, 0.1619, 0.5832], ["O", 0.6241, 0.6431, 0.8862], ["O", 0.5239, 0.877, 0.6216], ["O", 0.7791, 0.9832, 0.9548], ["O", 0.6389, 0.9264, 0.5443], ["Sr", 0.5924, 0.9763, 0.6808], ["Ti", 0.8666, 0.8779, 0.7046], ["Sr", 0.5741, 0.2799, 0.7225], ["O", 0.7587, 0.5318, 0.9538], ["O", 0.4502, 0.076, 0.7277], ["Sr", 0.3031, 0.9423, 0.8898]]}, "definitions": "The barrier for holes is the channel's valence edge less the insulator's, and that for electrons is the insulator's conduction edge less the channel's. By our own rule, the glass's valence edge passes over one filled level for every 20 anions, which in oxides usually puts it 0.2 to 0.7 eV under the highest, and with nitrogen can put it further. Its conduction edge passes over up to as many empty levels that are spread over fewer than ten atoms.", "run_times": ["r²SCAN and HSE06 on the channel's crystal in our DFT code (8 atoms): 26 s on 16 vCPUs (Intel Xeon).", "melt, quench and vibrations of the glass with PET-MAD, 6 runs (101 atoms): 1,499 to 1,997 s each on 4 vCPUs (AMD EPYC).", "r²SCAN relaxation of the glass in our DFT code, 6 runs (101 atoms): 167 to 757 s each on 16 vCPUs (AMD EPYC, Intel Xeon).", "levels of the glass in our DFT code, once with HSE06 and twice with dielectric-dependent PBE0, 6 runs (101 atoms): 287 to 1,269 s each on 16 vCPUs (AMD EPYC, Intel Xeon).", "melt and quench of the insulator on the channel with PET-MAD, 10 runs (219 atoms): 467 to 1,057 s each on 16 vCPUs (AMD EPYC, Intel Xeon).", "r²SCAN relaxation of the stack in our DFT code, 10 runs (219 atoms): 184 to 561 s each on 16 vCPUs (AMD EPYC, Intel Xeon)."]}